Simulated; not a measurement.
{"formula": "Zr2Cr3Fe", "space_group": "Amm2", "property": "magnetic ground state among collinear orders", "method": {"name": "r²SCAN", "program": "dft", "known_error": "On metals of V to Ni other than oxides and halides in our tests, it told rightly whether a magnet has a net moment or is an antiferromagnet in 82 of 96, made strong magnets' net moments 14% too large on average, and gave moments to 13 of 22 that have no magnetic order. Its competing phases and elements may have used any of our builds. Put on one zero, their energies agreed within 0.13 meV per atom in nine of ten, but about one magnetic run in fifty ended in another state."}, "notes": ["The moments are spins alone, and a site's is that within a sphere whose radius is about 0.4 of its atom's shortest bond.", "A label such as Zr1 counts that element's sites, in the structure's order.", "Moments that are too large can reverse the polarisation's sign, as they do in iron.", "r²SCAN puts the magnetic metals Cr, Fe and Co too low in energy beside many of their compounds, so one that has been made can seem unstable, most of all where that element is among its competing phases.", "In our tests r²SCAN made most magnetic metals' net moments too large, a few by over half. A weak moment can be several times too large, and even a large one may not be real.", "r²SCAN's large moments on Cr made several metals' volumes over 5% too large in our tests."], "caution": "Some of these results are doubtful; see the notes after them.", "structure": {"cell": {"a": 8.239, "b": 5.117, "c": 9.193}, "sites": [["Zr", "4c", 0.1952, 0, 0], ["Zr", "4c", 0.3177, 0, 0.3322], ["Cr", "2a", 0, 0, 0.5028], ["Cr", "2b", 0.5, 0, 0.8359], ["Cr", "4c", 0.261, 0, 0.6645], ["Cr", "4d", 0, 0.2448, 0.254], ["Fe", "4e", 0.5, 0.2435, 0.0805]], "relaxed_in": "r²SCAN", "starting_structure": "a calculated one from the Materials Project"}, "values": {"magnetic_order": "ferrimagnetic", "kind_of_order_is_decided_in_this_method": true, "net_moment_μB_per_formula_unit": 1.35, "magnetisation_T": 0.16, "site_moments_μB": {"Zr1": -0.19, "Zr2": -0.3, "Cr1": 2.68, "Cr2": 2.35, "Cr3": -2.5, "Cr4": [2.62, -2.62], "Fe": [2.43, 2.28]}, "spin_polarisation_at_fermi_level_percent": -10, "list_of_orders": [{"order": "the ground state's order (spins opposed in all of the Cr3–Fe pairs at 2.49 Å, none of the Fe–Fe pairs at 2.49 Å, all of the Cr4–Cr4 pairs at 2.50 Å, all of the Cr2–Cr3 pairs at 2.52 Å, half of the Cr1–Cr4 pairs at 2.61 Å and all of the Cr1–Cr3 pairs at 2.61 Å)", "energy_meV_per_magnetic_atom": -73}, {"order": "spins opposed in all of the Cr3–Fe pairs at 2.49 Å, none of the Fe–Fe pairs at 2.49 Å, none of the Cr4–Cr4 pairs at 2.50 Å, all of the Cr2–Cr3 pairs at 2.52 Å, all of the Cr1–Cr4 pairs at 2.61 Å and none of the Cr1–Cr3 pairs at 2.61 Å", "energy_meV_per_magnetic_atom": -38}, {"order": "spins opposed in all of the Cr3–Fe pairs at 2.49 Å, all of the Fe–Fe pairs at 2.49 Å, all of the Cr4–Cr4 pairs at 2.50 Å, all of the Cr2–Cr3 pairs at 2.52 Å, half of the Cr1–Cr4 pairs at 2.61 Å and all of the Cr1–Cr3 pairs at 2.61 Å", "energy_meV_per_magnetic_atom": -32}, {"order": "spins opposed in all of the Cr3–Fe pairs at 2.49 Å, none of the Fe–Fe pairs at 2.49 Å, none of the Cr4–Cr4 pairs at 2.50 Å, all of the Cr2–Cr3 pairs at 2.52 Å, none of the Cr1–Cr4 pairs at 2.61 Å and all of the Cr1–Cr3 pairs at 2.61 Å (0.3 to 2.4 μB on Cr)", "energy_meV_per_magnetic_atom": 0}]}, "ground_state": {"method": "r²SCAN", "program": "dft", "energy_above_hull_meV_per_atom": 129}, "notes_on_the_results": {"notes": ["By their coarse meshes of k-points, the list's energies can be several meV off.", "The polarisation is averaged over about 0.1 eV, and is negative since it favours the minority spin.", "Another structure of this formula, one built by analogy with a form of Zr₂V₃Fe, in space group C2/m, lies 6 meV per atom below the crystal.", "Spins are opposed in all of the Cr3–Fe pairs at 2.49 Å and in none of the Fe–Fe pairs at 2.49 Å.", "This is the lowest state found from 82 collinear starts. The list's distances and energies, per Cr or Fe atom, are from rougher runs with fewer k-points, on one structure close to the final one. With the two compared states relaxed and with the full k-points, this state lies 34 meV per Cr or Fe atom below the state that parallel spins led to. Some spins of a parallel start turned over by themselves, so there is no relaxed parallel state to compare with. The list leaves out further states, from −4.4 up.", "By our own fit to the orders' energies, the couplings compete. So a non-collinear order, which this search leaves out, may be lower.", "In its magnetic order, a distortion strains the crystal by up to 1.4% and shifts atoms by up to 0.05 Å, which is averaged out in the structure that is given."]}}